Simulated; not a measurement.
{"formula": "Ba2La3Si3O12F", "space_group": "P6_3/m", "property": "Seebeck coefficient against doping and temperature", "of": {"carriers": "electrons"}, "method": {"name": "Boltzmann equation at a constant relaxation time, on r²SCAN's bands with spin–orbit coupling", "program": "The DFT code and BoltzTraP2 26.3.1", "known_error": "In our only tests with gaps over 1 eV in r²SCAN, on three oxides and TiCoSb, whose gaps reach 2.2 eV, it fell short of all 14 measured coefficients, typically by a third. Our checks add no k-points between the lines that a note describes, so a value can occasionally be off by several times what they show, above all where many bands cross near an edge, as in a supercell."}, "notes": ["Each mass is that of one parabolic band with as many electrons and the same conductivity or Seebeck coefficient.", "The values without an axis are for grains of all orientations side by side.", "While one sign of carrier conducts, the coefficient depends on how the relaxation time changes with energy, and not on its length. The second set of values has scattering in proportion to the density of states, which in doped crystals missed measurements by more, nearly always falling short, and sometimes had the wrong sign.", "Doping only moves the Fermi level in the static crystal's bands, which is crude at 10²¹ per cm³. Phonon drag and polarons are left out, and whether the crystal can be so doped or so heated isn't calculated.", "The remaining notes are on the crystal's structure and ground state.", "The gap in r²SCAN is typically 20 to 30% too narrow, by our tests."], "caution": "Some of these results are doubtful; see the notes after them.", "structure": {"cell": {"a": 9.937, "c": 7.395}, "sites": [["Ba", "4f", "1/3", "2/3", 0.0029], ["La", "6h", 0.2566, 0.0071, 0.25], ["Si", "6h", 0.0193, 0.638, 0.25], ["O", "6h", 0.0906, 0.5211, 0.25], ["O", "6h", 0.457, 0.2882, 0.25], ["O", "12i", 0.0866, 0.7555, 0.0752], ["F", "2a", 0, 0, 0.25]], "relaxed_in": "r²SCAN", "starting_structure": "a calculated one from the Open Quantum Materials Database"}, "values": {"net_doping_per_cm3": [1e+18, 1e+19, 1e+20, 1e+21], "seebeck_coefficient_microvolt_per_K": {"300 K": [-827, -629, -431, -236], "600 K": [-905, -707, -508, -311], "900 K": [-936, -737, -539, -340]}, "seebeck_coefficient_with_scattering_by_density_of_states_microvolt_per_K": {"300 K": [-805, -607, -409, -218], "600 K": [-866, -667, -469, -270], "900 K": [-895, -697, -498, -300]}, "seebeck_coefficient_by_axis_microvolt_per_K": {"a": {"300 K": [-792, -594, -396, -200], "600 K": [-871, -672, -474, -277], "900 K": [-911, -712, -514, -316]}, "c": {"300 K": [-860, -662, -464, -266], "600 K": [-924, -726, -528, -330], "900 K": [-947, -748, -550, -351]}}, "conductivity_over_relaxation_time_1e18_per_ohm_m_s": {"300 K": [0.00014, 0.0014, 0.014, 0.13], "600 K": [9.7e-05, 0.00097, 0.0097, 0.094], "900 K": [7.4e-05, 0.00074, 0.0073, 0.072]}, "conductivity_over_relaxation_time_by_axis_1e18_per_ohm_m_s": {"a": {"300 K": [0.0001, 0.001, 0.01, 0.089], "600 K": [5.2e-05, 0.00052, 0.0052, 0.049], "900 K": [3.5e-05, 0.00035, 0.0034, 0.033]}, "c": {"300 K": [0.00022, 0.0022, 0.022, 0.21], "600 K": [0.00019, 0.0019, 0.019, 0.18], "900 K": [0.00015, 0.0015, 0.015, 0.15]}}, "fermi_level_above_the_conduction_band_bottom_eV": {"300 K": [-0.2, -0.14, -0.08, -0.02], "600 K": [-0.46, -0.34, -0.22, -0.09], "900 K": [-0.72, -0.54, -0.37, -0.18]}, "conductivity_mass_in_electron_masses": {"300 K": [200, 200, 200, 210], "600 K": [290, 290, 290, 300], "900 K": [380, 380, 380, 390]}, "seebeck_mass_in_electron_masses": {"300 K": [13, 13, 13, 13], "600 K": [12, 12, 12, 12], "900 K": [10, 10, 10, 10]}, "highest_power_factor_over_relaxation_time_1e10_W_per_m_K2_s": {"300 K": 0.73, "600 K": 0.91, "900 K": 0.84}, "doping_at_that_power_factor_per_cm3": {"300 K": 1e+21, "600 K": 1e+21, "900 K": 1e+21}, "seebeck_coefficient_at_that_power_factor_microvolt_per_K": {"300 K": -236, "600 K": -311, "900 K": -340}, "gap_of_these_bands_eV": 5.34}, "ground_state": {"method": "r²SCAN", "program": "dft", "energy_above_hull_meV_per_atom": 0, "magnetic_order": "none"}, "notes_on_the_results": {"notes": ["The electrons are so heavy that they may hop rather than move in bands, which the calculation assumes.", "The bands have a gap of 5.34 eV, against a gap of 5.35 eV without spin–orbit coupling. r²SCAN puts empty f bands too low and filled ones too high, so these results would be unreliable if the narrow f bands of La lay near a band edge, which this calculation doesn't tell.", "Within 0.3 eV of their bottom, the conduction bands have minima at Γ (one valley), at A (one valley, 0.03 eV higher), at K (one valley, 0.07 eV higher), at Γ (one valley, 0.08 eV higher) and further off at other points. Valleys with a barrier of under 15 meV between them count as one. Where two bands cross, the interpolation can make the crossing look like a valley.", "The sums count the calculated bands' states within 1.2 eV of the band edges, with BoltzTraP2's limit on the Fermi function's argument (fd._FD_XMAX) set to 60. For the second set, our script finds the mean squared velocity at each energy in bins of 0.005 meV, on up to eight randomly shifted k-meshes. Some of the higher conduction bands in that range were left out, which can make the values at 900 K slightly off.", "BoltzTraP2 interpolated the bands from 114 k-points that symmetry leaves distinct, and misses further points near the edges by about 1 meV. The crystal's lattice planes lie up to 8.6 Å apart, so each k-point near a band edge was put on a line of 16 across the zone, at right angles to those planes. As a check, the sums were repeated with lines of half as many, with other random shifts. That changes the given tables of Seebeck coefficients and conductivities by 1% or less, with a coefficient's size taken as at least 86 μV/K and at most 500.", "The highest power factor is sought among the dopings of 10¹⁷ to 10²¹ per cm³ that give the coefficient the carriers' own sign, and leave the Fermi level within 0.5 eV of the gap. At 300, 600 and 900 K it is still rising at one of those limits."]}, "run_times": {"this_property": ["r²SCAN+SOC single point with band energies, 2 runs (42 atoms, 3×3×3 k-mesh): 32 s (bands at 12 k-points) and 44 s (bands at 27 k-points) on 16 vCPUs (AMD EPYC).", "r²SCAN+SOC single point with band energies (42 atoms, 3×3×3 k-mesh, bands at 105 k-points): 3.5 min on 16 vCPUs (Intel Xeon).", "BoltzTraP2, band interpolation and Boltzmann transport, 2 runs (42 atoms, 66 bands): 41 s (46 irreducible k-points) and 48 s (114 irreducible k-points) on 4 vCPUs (Intel Xeon).", "BoltzTraP2, band interpolation and search for valleys (42 atoms, 66 bands, 15 irreducible k-points): 3 s on 4 vCPUs (AMD EPYC).", "Together these used 83 vCPU-minutes."]}}